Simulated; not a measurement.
{"formula": "Nb4P2S21", "space_group": "C2", "property": "orbital make-up of the electronic states", "method": {"name": "r²SCAN+rVV10, with Löwdin's projections of the states", "program": "our DFT code", "known_error": "In our tests on 61 crystals, our DFT code and VASP agreed within 0.05 eV on a centre and 1 point on a share nine times in ten, but another choice of orbitals often changes a share by 10 to 60% of itself, and typically moves a centre by 0.1 eV, or by 0.3 for an early metal's d and 0.7 for a metal's p."}, "notes": ["Our DFT code projects the states on free atoms' orbitals, made orthogonal by Löwdin's method, and our own script averages over energy, so counts and shares are approximate.", "A shell's centre is the mean energy of the middle 80% of its filled states, over all its element's atoms, and its marks are the means around their 10% and 90% points. Its count includes its share of the bonds, so a formally empty shell has one too.", "Energies are from the valence-band top, and states are counted down to −17 eV. A shell may have gaps between its marks, so its centre is a mean and needn't be a level. Weight in a distant band can pull a mark far out, and the centre too.", "The shares of the highest filled and the lowest empty state are means over any states that are degenerate with them. Those within 0.3 eV can differ, since a flatter band nearby can outweigh that state.", "The rest of the states lies in shells that aren't named, such as most elements' outer s, or in no orbital, as between the atoms. Most metals' empty p shells aren't projected on, so their neighbours' counts and shares take in part of that weight.", "The remaining notes are on the crystal's structure and ground state.", "The gap in r²SCAN+rVV10 is typically 20 to 30% too narrow, by our tests."], "values": {"filled_shells": {"Nb 4d": {"electrons_per_atom": 4.0, "centre_eV": -3.12, "lower_mark_eV": null, "upper_mark_eV": -0.2}, "P 3p": {"electrons_per_atom": 2.8, "centre_eV": null, "lower_mark_eV": null, "upper_mark_eV": -4.2}, "S 3p": {"electrons_per_atom": 4.3, "centre_eV": -3.72, "lower_mark_eV": -7.3, "upper_mark_eV": -1.3}}, "shares_within_0.3_eV_of_the_valence_band_top_percent": {"Nb 4d": 69, "S 3p": 27, "the rest": 4}, "shares_within_0.3_eV_of_the_conduction_band_bottom_percent": {"S 3p": 58, "Nb 4d": 17, "P 3p": 6, "the rest": 19}, "shares_of_the_highest_filled_state_percent": {"Nb 4d": 67, "S 3p": 31, "the rest": 2}, "shares_of_the_lowest_empty_state_percent": {"S 3p": 61, "Nb 4d": 14, "P 3p": 5, "the rest": 20}}, "structure": {"cell": {"a": 26.099, "b": 7.507, "c": 13.047, "beta": 103.06}, "sites": [["Nb", "4c", 0.1427, 0, 0.1776], ["Nb", "4c", 0.1427, 0.878, 0.97], ["Nb", "4c", 0.1427, 0.0035, 0.4702], ["Nb", "4c", 0.1435, 0.88, 0.678], ["P", "4c", 0.1087, 0.3307, 0.3083], ["P", "4c", 0.1103, 0.549, 0.8081], ["S", "4c", 0.0015, 0.4396, 0.1541], ["S", "4c", 0.0547, 0.3355, 0.7755], ["S", "4c", 0.0528, 0.5428, 0.2837], ["S", "4c", 0.0719, 0.8138, 0.0689], ["S", "4c", 0.0719, 0.064, 0.5689], ["S", "4c", 0.0727, 0.0685, 0.014], ["S", "4c", 0.0721, 0.087, 0.2919], ["S", "4c", 0.0729, 0.7913, 0.7904], ["S", "4c", 0.0736, 0.8088, 0.5154], ["S", "4c", 0.1482, 0.5342, 0.96], ["S", "4c", 0.1499, 0.343, 0.1955], ["S", "4c", 0.1486, 0.3506, 0.4586], ["S", "4c", 0.1536, 0.5346, 0.6992], ["S", "4c", 0.1593, 0.1005, 0.8326], ["S", "4c", 0.1595, 0.7807, 0.3319], ["S", "4c", 0.2113, 0.8928, 0.8548], ["S", "4c", 0.2108, 0.9905, 0.3546], ["S", "4c", 0.2126, 0.0658, 0.083], ["S", "4c", 0.2123, 0.0757, 0.6281], ["S", "4c", 0.2125, 0.808, 0.1281], ["S", "4c", 0.2134, 0.818, 0.5829]], "relaxed_in": "r²SCAN+rVV10", "starting_structure": "a calculated one from the Materials Project"}, "ground_state": {"method": "r²SCAN+rVV10", "program": "our DFT code", "energy_above_hull_meV_per_atom": 0, "magnetic_order": "none"}, "notes_on_the_results": {"notes": ["Part of P 3p lies far down, among the s bands, which pull its lower mark down to −13.9 eV, and can pull its centre too, which comes out at −8.41 eV, so neither is given as a value.", "Part of Nb 4d lies far down, among the s bands, which pull its lower mark down to −9.9 eV, so that isn't given as a value."]}, "run_times": {"this_property": ["Our DFT code, r²SCAN+rVV10 single point with density of states (54 atoms, 48 k-points, 320-point k-mesh for the density of states): 20 min on 16 vCPUs (Intel Xeon)."]}}